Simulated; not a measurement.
{"material": "amorphous Al₀.₆Sr₀.₄O₁.₃ on InAs", "family": "amorphous insulators on silicon, germanium and other cubic channels", "design": {"channel": "InAs", "host": "Al", "guest": "Sr", "share": 0.4, "nitrogen": 0}, "what": "one periodic stack of amorphous Al₀.₆Sr₀.₄O₁.₃ and InAs(001), with two interfaces", "formula": "Al44In48Sr29As40O107", "method": "A stack is periodic, with two abrupt interfaces on InAs(001), and has no native oxide, interlayer, hydrogen or fixed charge. Both of the channel's faces end in In. The insulator has just enough extra anions to take the electrons of the faces' cut bonds. The insulator was melted and quenched between the faces by the learned potential PET-MAD, with every mass set to 25 u, under restraints that keep the channel whole, its back bonds free of anions, the anions apart and the film unpolarised. Then r²SCAN relaxed it for up to about eight steps at one k-point, with the channel's inner planes held, and lined up the two sides by the potentials at their atoms. The insulator's edges are medians over 6 cells of the glass alone, which PET-MAD quenched and r²SCAN relaxed. They are from PBE0 with 1/ε∞ of exact exchange, in one snapshot of PET-MAD's zero-point and 300 K vibrations. The channel's edges are HSE06's at r²SCAN's lattice, with the valence edge raised as spin–orbit coupling raises r²SCAN's. The code is our DFT code, but for the channel's lattice and spin–orbit shift and the glass's ε∞, which are VASP's.", "check_against_measurements": {"summary": "This method failed its check, against internal photoemission from one group on 12 channels and photoemission from seven groups on silicon. Between channels, a change in the insulator's conduction edge over the channel's valence edge was 0.68 eV off (root mean square), where 0.5 was allowed and predicting no change gives 0.70. A change of insulator was 0.69 eV off for electrons, against 0.64, and 0.87 for holes, against 0.92. Without silica, both were about twice as far off as predicting no change. Against internal photoemission, the conduction edges of insulators other than silica lay 0.5 eV too low on silicon, on average, and 0.5 eV too high on germanium. Barriers for holes were 0.7 eV too high on average, and Al₂O₃'s and HfO₂'s on silicon 0.9 to 2.3 eV too high. Nine of the alloy channels weren't compared, SiGe among them. The channel's gap, which the barrier for electrons subtracts, is unchecked, as are the density, the permittivity and the bonds.", "properties": {}}, "caveats": ["The potential feels no long-range field, and it sets where the ions near the interface end up, and so the interface's dipole. Melting eight pairs again in r²SCAN moved their mean barriers by up to 0.7 eV, and the standard errors leave that out.", "A stack has a gap if r²SCAN gives it over 0.3 eV at its one k-point. The others are averaged in, and the mean is unsound if they are the majority.", "By our own rule, a cell is partly crystallised if its cations' strongest Bragg peak is over half a perfect crystal's. Glassy ones have 0.15 to 0.4 of it, and some lie between.", "The hybrid's gaps of these glasses can miss those of real films by about 2 eV either way. Silica's is 9.9 eV against a measured 8.9 (Afanas'ev and Stesmans, 2000)."], "against_photoemission": "This very pair wasn't compared. In the check's Al₂O₃ on InAs, the insulator's conduction edge over the channel's valence edge is 0.26 eV above one group's measured value, and the barrier for holes is 0.80 eV above what follows from that group's gap of the insulator. This design may miss by another amount.", "this_stack": {"electron_barrier_ev": 3.17, "hole_barrier_ev": 2.751, "r2scan_gap_at_one_k_point_ev": 1.242}, "mean_of_all_stacks": {"electron_barrier_ev": 3.319, "hole_barrier_ev": 2.602, "percent_with_a_gap": 100.0}, "partly_crystallised": false, "strongest_bragg_peak_of_the_cations": 0.132, "mean_atom_of_the_channel_faces": {"bonds_to_insulator_anions": 2.125, "bonds_to_insulator_cations": 0.25, "bonds_along_the_face": 0.0, "share_with_under_four_bonds": 0.0}, "largest_force_left_ev_angstrom": 0.285, "quench_ps": 13.8, "structure_from_learned_potential": {"lattice_angstrom": [[12.219, 0.0, 0.0], [0.0, 12.219, 0.0], [0.0, 0.0, 36.96]], "sites_fractional": [["In", 0.0098, 0.0046, 0.4116], ["In", 0.2154, 0.2151, 0.418], ["In", 0.9951, 0.5019, 0.4013], ["In", 0.2175, 0.7111, 0.4058], ["In", 0.5146, 0.0312, 0.4121], ["In", 0.7563, 0.26, 0.4058], ["In", 0.4958, 0.5126, 0.4174], ["In", 0.7938, 0.8025, 0.4148], ["As", 0.1331, 0.365, 0.3722], ["As", 0.3665, 0.1291, 0.3733], ["As", 0.1269, 0.873, 0.3702], ["As", 0.3812, 0.6276, 0.3704], ["As", 0.6178, 0.3879, 0.3731], ["As", 0.8794, 0.1235, 0.3708], ["As", 0.6296, 0.8843, 0.3754], ["As", 0.8646, 0.6414, 0.3708], ["In", 0.0028, 0.2515, 0.33], ["In", 0.2525, 0.9996, 0.3302], ["In", 0.9997, 0.7516, 0.3293], ["In", 0.2548, 0.4977, 0.3308], ["In", 0.4976, 0.2535, 0.3318], ["In", 0.7504, 0.0009, 0.33], ["In", 0.5059, 0.7562, 0.3309], ["In", 0.7477, 0.504, 0.3308], ["As", 0.125, 0.125, 0.2893], ["As", 0.375, 0.375, 0.2893], ["As", 0.125, 0.625, 0.2893], ["As", 0.375, 0.875, 0.2893], ["As", 0.625, 0.125, 0.2893], ["As", 0.875, 0.375, 0.2893], ["As", 0.625, 0.625, 0.2893], ["As", 0.875, 0.875, 0.2893], ["In", 0.0, 0.0, 0.2479], ["In", 0.25, 0.25, 0.2479], ["In", 0.0, 0.5, 0.2479], ["In", 0.25, 0.75, 0.2479], ["In", 0.5, 0.0, 0.2479], ["In", 0.75, 0.25, 0.2479], ["In", 0.5, 0.5, 0.2479], ["In", 0.75, 0.75, 0.2479], ["As", 0.125, 0.375, 0.2066], ["As", 0.375, 0.125, 0.2066], ["As", 0.125, 0.875, 0.2066], ["As", 0.375, 0.625, 0.2066], ["As", 0.625, 0.375, 0.2066], ["As", 0.875, 0.125, 0.2066], ["As", 0.625, 0.875, 0.2066], ["As", 0.875, 0.625, 0.2066], ["In", 0.0, 0.25, 0.1653], ["In", 0.25, 0.0, 0.1653], ["In", 0.0, 0.75, 0.1653], ["In", 0.25, 0.5, 0.1653], ["In", 0.5, 0.25, 0.1653], ["In", 0.75, 0.0, 0.1653], ["In", 0.5, 0.75, 0.1653], ["In", 0.75, 0.5, 0.1653], ["As", 0.125, 0.125, 0.124], ["As", 0.375, 0.375, 0.124], ["As", 0.125, 0.625, 0.124], ["As", 0.375, 0.875, 0.124], ["As", 0.625, 0.125, 0.124], ["As", 0.875, 0.375, 0.124], ["As", 0.625, 0.625, 0.124], ["As", 0.875, 0.875, 0.124], ["In", 0.9897, 0.0107, 0.0806], ["In", 0.2326, 0.2655, 0.0849], ["In", 0.999, 0.5035, 0.08], ["In", 0.238, 0.7622, 0.0844], ["In", 0.5031, 0.997, 0.0839], ["In", 0.7431, 0.2571, 0.0859], ["In", 0.4966, 0.5055, 0.0829], ["In", 0.7482, 0.7515, 0.0811], ["As", 0.1216, 0.3786, 0.0355], ["As", 0.3724, 0.1385, 0.0537], ["As", 0.1242, 0.8886, 0.0399], ["As", 0.3663, 0.6403, 0.0453], ["As", 0.6231, 0.3758, 0.0438], ["As", 0.8546, 0.1399, 0.0419], ["As", 0.6188, 0.8756, 0.0379], ["As", 0.8726, 0.6318, 0.0369], ["In", 0.9656, 0.2688, 0.9966], ["In", 0.2648, 0.0217, 0.0074], ["In", 0.9784, 0.7857, 0.9992], ["In", 0.2673, 0.5103, 0.0009], ["In", 0.4793, 0.2549, 0.0066], ["In", 0.706, 0.0359, 0.0001], ["In", 0.4635, 0.7773, 0.9995], ["In", 0.7571, 0.4823, 0.0008], ["Sr", 0.2137, 0.5265, 0.7308], ["O", 0.6065, 0.4051, 0.8616], ["Sr", 0.2769, 0.326, 0.9345], ["O", 0.1217, 0.0904, 0.4429], ["O", 0.4416, 0.0504, 0.911], ["Al", 0.349, 0.7373, 0.7453], ["O", 0.8868, 0.3836, 0.4205], ["O", 0.8803, 0.1294, 0.5514], ["O", 0.6405, 0.4842, 0.9597], ["Al", 0.5882, 0.0146, 0.8166], ["O", 0.5729, 0.5219, 0.798], ["O", 0.1715, 0.8833, 0.5213], ["O", 0.9491, 0.0228, 0.6896], ["Al", 0.9842, 0.9769, 0.6469], ["Sr", 0.487, 0.4166, 0.7313], ["O", 0.7046, 0.4484, 0.6239], ["Al", 0.4297, 0.7782, 0.8243], ["Sr", 0.2164, 0.5515, 0.48], ["O", 0.9357, 0.0174, 0.8445], ["O", 0.8959, 0.9294, 0.9917], ["Sr", 0.4424, 0.7725, 0.4776], ["O", 0.09, 0.5728, 0.7818], ["O", 0.8763, 0.6047, 0.8212], ["O", 0.9468, 0.6168, 0.5864], ["Al", 0.8069, 0.9434, 0.8431], ["Al", 0.9705, 0.0884, 0.887], ["Al", 0.3933, 0.1593, 0.5624], ["Al", 0.0705, 0.5947, 0.5602], ["Sr", 0.9391, 0.4409, 0.618], ["Al", 0.5064, 0.3792, 0.5276], ["O", 0.4046, 0.8666, 0.7364], ["Al", 0.2407, 0.4116, 0.6571], ["O", 0.7333, 0.9705, 0.8816], ["Al", 0.2861, 0.2266, 0.7123], ["O", 0.9249, 0.8812, 0.4383], ["O", 0.4759, 0.665, 0.8497], ["O", 0.0708, 0.7649, 0.8195], ["Al", 0.7118, 0.9627, 0.617], ["Al", 0.9309, 0.7317, 0.8354], ["O", 0.5829, 0.8828, 0.5161], ["Al", 0.4106, 0.6039, 0.6684], ["O", 0.3143, 0.8414, 0.8409], ["O", 0.3241, 0.1412, 0.9696], ["O", 0.1484, 0.1854, 0.7257], ["O", 0.1468, 0.8323, 0.8889], ["Al", 0.4111, 0.2257, 0.6412], ["O", 0.0706, 0.1696, 0.8604], ["O", 0.36, 0.229, 0.8112], ["Sr", 0.677, 0.6316, 0.8528], ["O", 0.5485, 0.2796, 0.6486], ["Al", 0.8933, 0.1129, 0.5993], ["O", 0.0287, 0.091, 0.6175], ["O", 0.276, 0.5531, 0.6571], ["Al", 0.0521, 0.0743, 0.8218], ["Al", 0.3802, 0.3422, 0.4734], ["O", 0.7792, 0.5258, 0.472], ["O", 0.3498, 0.4665, 0.7788], ["O", 0.9982, 0.1478, 0.7865], ["Sr", 0.8302, 0.4125, 0.7423], ["O", 0.833, 0.4919, 0.8844], ["Al", 0.0735, 0.4409, 0.7981], ["O", 0.6136, 0.4491, 0.5466], ["O", 0.9797, 0.9736, 0.9171], ["O", 0.5273, 0.8788, 0.8088], ["O", 0.7449, 0.2883, 0.4638], ["Al", 0.0873, 0.319, 0.8593], ["O", 0.2815, 0.2408, 0.4692], ["Al", 0.2483, 0.8022, 0.5515], ["O", 0.6946, 0.0568, 0.5805], ["Al", 0.7621, 0.0496, 0.5382], ["Sr", 0.8626, 0.5311, 0.5304], ["O", 0.8642, 0.9691, 0.6166], ["O", 0.5512, 0.1116, 0.981], ["O", 0.5794, 0.2875, 0.7878], ["O", 0.4467, 0.4856, 0.9147], ["O", 0.3912, 0.9246, 0.9789], ["O", 0.6786, 0.8258, 0.6054], ["O", 0.7115, 0.6824, 0.5264], ["O", 0.8026, 0.9135, 0.5272], ["O", 0.9871, 0.7944, 0.75], ["O", 0.5182, 0.0585, 0.7757], ["O", 0.0797, 0.4457, 0.5639], ["O", 0.4598, 0.9891, 0.4638], ["O", 0.3867, 0.4553, 0.8438], ["O", 0.6834, 0.3771, 0.7016], ["Al", 0.683, 0.6256, 0.4793], ["Sr", 0.7402, 0.1717, 0.6834], ["O", 0.0375, 0.6245, 0.5149], ["O", 0.9289, 0.3737, 0.5001], ["Al", 0.0286, 0.2317, 0.7489], ["O", 0.4592, 0.6512, 0.9616], ["O", 0.3614, 0.4361, 0.4391], ["O", 0.111, 0.3701, 0.901], ["O", 0.0395, 0.3725, 0.7591], ["O", 0.097, 0.8907, 0.6518], ["Sr", 0.8647, 0.7956, 0.579], ["Sr", 0.3327, 0.6508, 0.9087], ["O", 0.6573, 0.0082, 0.657], ["Sr", 0.4776, 0.8787, 0.5773], ["O", 0.2501, 0.1807, 0.554], ["O", 0.3791, 0.7613, 0.5364], ["Al", 0.4997, 0.5098, 0.958], ["Al", 0.5144, 0.1563, 0.8898], ["O", 0.5164, 0.5079, 0.6672], ["Al", 0.4358, 0.5593, 0.8098], ["O", 0.3727, 0.4263, 0.5135], ["Al", 0.0838, 0.7165, 0.7736], ["O", 0.3873, 0.6348, 0.7148], ["Sr", 0.8189, 0.1992, 0.8205], ["O", 0.7727, 0.3977, 0.8104], ["O", 0.4147, 0.4089, 0.9835], ["Al", 0.6181, 0.4086, 0.6602], ["Sr", 0.2706, 0.3823, 0.5693], ["Sr", 0.3289, 0.0551, 0.8509], ["O", 0.7872, 0.069, 0.9518], ["O", 0.6325, 0.8823, 0.7361], ["O", 0.405, 0.2293, 0.7391], ["Sr", 0.5464, 0.8576, 0.6778], ["O", 0.6192, 0.1524, 0.4298], ["O", 0.3968, 0.6892, 0.7878], ["Sr", 0.2242, 0.7402, 0.632], ["Al", 0.8391, 0.3961, 0.4649], ["Al", 0.6304, 0.2115, 0.4727], ["O", 0.2835, 0.8789, 0.5913], ["O", 0.9066, 0.2433, 0.7223], ["O", 0.0097, 0.1442, 0.9624], ["Sr", 0.01, 0.5285, 0.9283], ["Sr", 0.2262, 0.0468, 0.6148], ["O", 0.098, 0.3948, 0.6515], ["O", 0.4147, 0.1208, 0.6075], ["Sr", 0.7383, 0.3577, 0.9174], ["Al", 0.8654, 0.4742, 0.8398], ["O", 0.2137, 0.5295, 0.9495], ["O", 0.8244, 0.8204, 0.8202], ["Al", 0.7437, 0.0893, 0.9071], ["O", 0.1573, 0.9829, 0.8232], ["O", 0.3246, 0.3365, 0.6274], ["O", 0.0997, 0.6044, 0.4295], ["O", 0.0226, 0.7392, 0.9485], ["O", 0.5191, 0.2981, 0.4854], ["O", 0.8785, 0.3968, 0.9705], ["O", 0.9824, 0.391, 0.8336], ["Sr", 0.6537, 0.2699, 0.5907], ["Al", 0.5354, 0.0118, 0.5037], ["Al", 0.4719, 0.4013, 0.8781], ["O", 0.9295, 0.7542, 0.8814], ["Al", 0.927, 0.0275, 0.9596], ["O", 0.8467, 0.2247, 0.6249], ["Sr", 0.0628, 0.7851, 0.4789], ["O", 0.2802, 0.3683, 0.7012], ["Al", 0.7088, 0.8204, 0.509], ["Al", 0.4669, 0.1969, 0.7801], ["O", 0.4257, 0.2707, 0.8907], ["Sr", 0.606, 0.5928, 0.5916], ["O", 0.8548, 0.1717, 0.8891], ["Al", 0.3188, 0.366, 0.8123], ["O", 0.6417, 0.1866, 0.9063], ["Sr", 0.8155, 0.8883, 0.7563], ["O", 0.7176, 0.7639, 0.4642], ["Sr", 0.0349, 0.2549, 0.5303], ["Sr", 0.1041, 0.9243, 0.7191], ["O", 0.2597, 0.7333, 0.4589], ["Sr", 0.2604, 0.0467, 0.4959], ["O", 0.4362, 0.0509, 0.5347], ["O", 0.1774, 0.3663, 0.823], ["Sr", 0.0295, 0.2166, 0.6697], ["O", 0.6551, 0.1031, 0.5058], ["O", 0.4373, 0.7207, 0.6419], ["O", 0.7305, 0.0201, 0.8094], ["O", 0.3182, 0.1572, 0.6718], ["Al", 0.0189, 0.8242, 0.9098], ["Al", 0.6258, 0.3968, 0.8141], ["O", 0.2043, 0.7415, 0.7473], ["Al", 0.4352, 0.0512, 0.9575], ["O", 0.1795, 0.6819, 0.5713], ["Al", 0.1697, 0.8489, 0.8429], ["Al", 0.5168, 0.9183, 0.7596], ["O", 0.5254, 0.0994, 0.8464], ["O", 0.47, 0.2796, 0.5594], ["O", 0.5529, 0.6033, 0.4614]]}, "structure_after_r2scan": {"lattice_angstrom": [[12.219, 0.0, 0.0], [0.0, 12.219, 0.0], [0.0, 0.0, 36.96]], "sites_fractional": [["In", 0.0126, 0.9967, 0.4122], ["In", 0.2187, 0.2079, 0.4205], ["In", 0.0005, 0.4934, 0.406], ["In", 0.2129, 0.7023, 0.4071], ["In", 0.5138, 0.0225, 0.4115], ["In", 0.7574, 0.248, 0.4056], ["In", 0.4951, 0.498, 0.4171], ["In", 0.7971, 0.7935, 0.4125], ["As", 0.1366, 0.3598, 0.3738], ["As", 0.3662, 0.1248, 0.3735], ["As", 0.129, 0.867, 0.37], ["As", 0.3797, 0.6204, 0.3713], ["As", 0.6209, 0.3796, 0.373], ["As", 0.8829, 0.1161, 0.3704], ["As", 0.6297, 0.8765, 0.3747], ["As", 0.8719, 0.6306, 0.3716], ["In", 0.0029, 0.2511, 0.331], ["In", 0.2511, 0.9976, 0.3303], ["In", 0.9981, 0.7492, 0.3296], ["In", 0.2522, 0.4948, 0.3313], ["In", 0.4963, 0.2506, 0.3321], ["In", 0.7485, 0.9983, 0.3302], ["In", 0.502, 0.7516, 0.3313], ["In", 0.7476, 0.5018, 0.3312], ["As", 0.125, 0.125, 0.2893], ["As", 0.375, 0.375, 0.2893], ["As", 0.125, 0.625, 0.2893], ["As", 0.375, 0.875, 0.2893], ["As", 0.625, 0.125, 0.2893], ["As", 0.875, 0.375, 0.2893], ["As", 0.625, 0.625, 0.2893], ["As", 0.875, 0.875, 0.2893], ["In", 0.0, 0.0, 0.2479], ["In", 0.25, 0.25, 0.2479], ["In", 0.0, 0.5, 0.2479], ["In", 0.25, 0.75, 0.2479], ["In", 0.5, 0.0, 0.2479], ["In", 0.75, 0.25, 0.2479], ["In", 0.5, 0.5, 0.2479], ["In", 0.75, 0.75, 0.2479], ["As", 0.125, 0.375, 0.2066], ["As", 0.375, 0.125, 0.2066], ["As", 0.125, 0.875, 0.2066], ["As", 0.375, 0.625, 0.2066], ["As", 0.625, 0.375, 0.2066], ["As", 0.875, 0.125, 0.2066], ["As", 0.625, 0.875, 0.2066], ["As", 0.875, 0.625, 0.2066], ["In", 0.0, 0.25, 0.1653], ["In", 0.25, 0.0, 0.1653], ["In", 0.0, 0.75, 0.1653], ["In", 0.25, 0.5, 0.1653], ["In", 0.5, 0.25, 0.1653], ["In", 0.75, 0.0, 0.1653], ["In", 0.5, 0.75, 0.1653], ["In", 0.75, 0.5, 0.1653], ["As", 0.125, 0.125, 0.124], ["As", 0.375, 0.375, 0.124], ["As", 0.125, 0.625, 0.124], ["As", 0.375, 0.875, 0.124], ["As", 0.625, 0.125, 0.124], ["As", 0.875, 0.375, 0.124], ["As", 0.625, 0.625, 0.124], ["As", 0.875, 0.875, 0.124], ["In", 0.9949, 0.0048, 0.0799], ["In", 0.2336, 0.2636, 0.0839], ["In", 0.0024, 0.4959, 0.0791], ["In", 0.2451, 0.7558, 0.0844], ["In", 0.5111, 0.9883, 0.0844], ["In", 0.7491, 0.2525, 0.0838], ["In", 0.5019, 0.4996, 0.0821], ["In", 0.7532, 0.7451, 0.0809], ["As", 0.1216, 0.3676, 0.0318], ["As", 0.3816, 0.1361, 0.057], ["As", 0.1337, 0.8842, 0.0405], ["As", 0.3695, 0.632, 0.0444], ["As", 0.6216, 0.3656, 0.0418], ["As", 0.863, 0.1325, 0.0387], ["As", 0.622, 0.8649, 0.0377], ["As", 0.8739, 0.62, 0.0366], ["In", 0.969, 0.2505, 0.9881], ["In", 0.2807, 0.016, 0.0107], ["In", 0.9915, 0.7699, 0.0019], ["In", 0.2702, 0.5038, 0.9989], ["In", 0.473, 0.2437, 0.0042], ["In", 0.7075, 0.0277, 0.0007], ["In", 0.467, 0.7659, 0.9982], ["In", 0.7597, 0.4683, 0.9989], ["Sr", 0.2305, 0.5001, 0.7306], ["O", 0.6155, 0.3846, 0.8609], ["Sr", 0.2866, 0.3249, 0.9319], ["O", 0.1195, 0.0862, 0.4443], ["O", 0.444, 0.0358, 0.911], ["Al", 0.3632, 0.714, 0.7443], ["O", 0.8943, 0.3694, 0.4219], ["O", 0.8879, 0.1001, 0.5506], ["O", 0.6455, 0.4741, 0.9574], ["Al", 0.6044, 0.9895, 0.8189], ["O", 0.5838, 0.4973, 0.7968], ["O", 0.1665, 0.8572, 0.5235], ["O", 0.959, 0.9876, 0.686], ["Al", 0.9955, 0.9377, 0.6438], ["Sr", 0.5019, 0.3797, 0.7322], ["O", 0.7201, 0.4008, 0.6272], ["Al", 0.4432, 0.753, 0.8234], ["Sr", 0.2506, 0.5597, 0.4881], ["O", 0.943, 0.0054, 0.8496], ["O", 0.9118, 0.9153, 0.9953], ["Sr", 0.4486, 0.7633, 0.4718], ["O", 0.1084, 0.5467, 0.782], ["O", 0.8908, 0.5836, 0.8193], ["O", 0.943, 0.5718, 0.589], ["Al", 0.8207, 0.9269, 0.8453], ["Al", 0.9797, 0.085, 0.8962], ["Al", 0.4045, 0.1257, 0.563], ["Al", 0.0594, 0.5583, 0.5588], ["Sr", 0.9412, 0.3957, 0.619], ["Al", 0.5177, 0.3535, 0.531], ["O", 0.4223, 0.8421, 0.7366], ["Al", 0.2516, 0.3774, 0.6574], ["O", 0.7299, 0.9537, 0.8798], ["Al", 0.2965, 0.1939, 0.7134], ["O", 0.9257, 0.8722, 0.437], ["O", 0.4866, 0.6396, 0.8489], ["O", 0.088, 0.7403, 0.8203], ["Al", 0.7247, 0.9208, 0.6141], ["Al", 0.9499, 0.7033, 0.8376], ["O", 0.5871, 0.8576, 0.5128], ["Al", 0.4255, 0.5692, 0.6677], ["O", 0.3281, 0.818, 0.84], ["O", 0.3405, 0.1401, 0.9714], ["O", 0.162, 0.1504, 0.7281], ["O", 0.1677, 0.8015, 0.8909], ["Al", 0.4154, 0.1914, 0.6419], ["O", 0.0794, 0.1551, 0.8656], ["O", 0.3705, 0.2035, 0.8112], ["Sr", 0.6857, 0.6055, 0.8526], ["O", 0.5522, 0.2426, 0.6502], ["Al", 0.9087, 0.0766, 0.5978], ["O", 0.0431, 0.0529, 0.6158], ["O", 0.2901, 0.5189, 0.6577], ["Al", 0.0613, 0.0556, 0.8281], ["Al", 0.3884, 0.3266, 0.4763], ["O", 0.7742, 0.5026, 0.4713], ["O", 0.3621, 0.4389, 0.7777], ["O", 0.0149, 0.128, 0.7911], ["Sr", 0.8433, 0.3735, 0.7409], ["O", 0.8357, 0.4749, 0.8816], ["Al", 0.0873, 0.415, 0.7977], ["O", 0.6237, 0.4241, 0.5509], ["O", 0.986, 0.9408, 0.917], ["O", 0.5438, 0.8526, 0.8096], ["O", 0.7513, 0.2661, 0.4631], ["Al", 0.0967, 0.3026, 0.8606], ["O", 0.29, 0.2244, 0.4709], ["Al", 0.2465, 0.7659, 0.549], ["O", 0.7008, 0.0171, 0.5786], ["Al", 0.7702, 0.0217, 0.5369], ["Sr", 0.8281, 0.4969, 0.5352], ["O", 0.8775, 0.9303, 0.6126], ["O", 0.5574, 0.1001, 0.9819], ["O", 0.5873, 0.2638, 0.7878], ["O", 0.4515, 0.4709, 0.9133], ["O", 0.3967, 0.918, 0.9802], ["O", 0.6913, 0.7842, 0.6024], ["O", 0.7142, 0.663, 0.5225], ["O", 0.8117, 0.889, 0.5232], ["O", 0.9998, 0.7629, 0.7507], ["O", 0.5326, 0.0322, 0.7775], ["O", 0.0848, 0.4123, 0.5601], ["O", 0.4648, 0.9767, 0.4633], ["O", 0.3966, 0.4334, 0.8426], ["O", 0.6927, 0.3354, 0.7041], ["Al", 0.6863, 0.6095, 0.4763], ["Sr", 0.7726, 0.1159, 0.6843], ["O", 0.0054, 0.6156, 0.519], ["O", 0.9181, 0.3544, 0.5034], ["Al", 0.0451, 0.2013, 0.7512], ["O", 0.4662, 0.6425, 0.9596], ["O", 0.3666, 0.4261, 0.4435], ["O", 0.1157, 0.3605, 0.9016], ["O", 0.0546, 0.3442, 0.759], ["O", 0.1065, 0.8493, 0.6494], ["Sr", 0.8765, 0.7544, 0.5723], ["Sr", 0.3369, 0.6433, 0.9064], ["O", 0.6764, 0.9639, 0.6553], ["Sr", 0.4873, 0.8201, 0.5728], ["O", 0.2616, 0.1448, 0.5541], ["O", 0.3671, 0.7168, 0.5278], ["Al", 0.5045, 0.5004, 0.9563], ["Al", 0.5204, 0.14, 0.8898], ["O", 0.5333, 0.4727, 0.6674], ["Al", 0.447, 0.5346, 0.8087], ["O", 0.3839, 0.4037, 0.5178], ["Al", 0.0999, 0.6898, 0.7743], ["O", 0.4021, 0.6149, 0.7125], ["Sr", 0.8339, 0.1754, 0.8213], ["O", 0.7834, 0.3736, 0.8093], ["O", 0.4182, 0.4033, 0.9826], ["Al", 0.6297, 0.3634, 0.6625], ["Sr", 0.2709, 0.3447, 0.5695], ["Sr", 0.3415, 0.0329, 0.8501], ["O", 0.7849, 0.0287, 0.9504], ["O", 0.6489, 0.858, 0.7364], ["O", 0.4168, 0.196, 0.7392], ["Sr", 0.5639, 0.8219, 0.6784], ["O", 0.6209, 0.1402, 0.4289], ["O", 0.4097, 0.6643, 0.7867], ["Sr", 0.2269, 0.6952, 0.6289], ["Al", 0.8407, 0.3775, 0.4656], ["Al", 0.6358, 0.1915, 0.4729], ["O", 0.2966, 0.8302, 0.5891], ["O", 0.9258, 0.2052, 0.7232], ["O", 0.9939, 0.1236, 0.9479], ["Sr", 0.0133, 0.5256, 0.9236], ["Sr", 0.2371, 0.0033, 0.6102], ["O", 0.1101, 0.3583, 0.6499], ["O", 0.4218, 0.0884, 0.6082], ["Sr", 0.7441, 0.3402, 0.9155], ["Al", 0.8754, 0.4535, 0.8377], ["O", 0.223, 0.5232, 0.9471], ["O", 0.8456, 0.7988, 0.8268], ["Al", 0.7438, 0.0695, 0.9068], ["O", 0.1653, 0.9622, 0.8293], ["O", 0.336, 0.3059, 0.6272], ["O", 0.1032, 0.5966, 0.4348], ["O", 0.0357, 0.7223, 0.9518], ["O", 0.528, 0.281, 0.4866], ["O", 0.8785, 0.3817, 0.9679], ["O", 0.9935, 0.3712, 0.8333], ["Sr", 0.66, 0.2239, 0.5938], ["Al", 0.5412, 0.9897, 0.5038], ["Al", 0.481, 0.3849, 0.8774], ["O", 0.9642, 0.7045, 0.8842], ["Al", 0.9251, 0.9941, 0.9575], ["O", 0.8592, 0.1827, 0.6252], ["Sr", 0.0499, 0.7636, 0.4802], ["O", 0.2885, 0.3357, 0.7018], ["Al", 0.715, 0.7993, 0.5057], ["Al", 0.4785, 0.1689, 0.7807], ["O", 0.4333, 0.2549, 0.89], ["Sr", 0.6149, 0.5565, 0.6046], ["O", 0.8529, 0.1548, 0.89], ["Al", 0.3301, 0.3408, 0.8121], ["O", 0.6431, 0.1679, 0.9099], ["Sr", 0.8261, 0.8489, 0.7612], ["O", 0.7229, 0.7462, 0.4606], ["Sr", 0.0349, 0.2342, 0.5262], ["Sr", 0.1123, 0.8879, 0.7166], ["O", 0.2601, 0.7384, 0.458], ["Sr", 0.2636, 0.0197, 0.4972], ["O", 0.4413, 0.0139, 0.5358], ["O", 0.1893, 0.3426, 0.8242], ["Sr", 0.0543, 0.176, 0.6701], ["O", 0.661, 0.0803, 0.5053], ["O", 0.4632, 0.6745, 0.6376], ["O", 0.7463, 0.9944, 0.809], ["O", 0.3183, 0.1265, 0.6718], ["Al", 0.0377, 0.7978, 0.9114], ["Al", 0.6366, 0.3733, 0.8133], ["O", 0.2183, 0.7174, 0.7467], ["Al", 0.4432, 0.0415, 0.9575], ["O", 0.178, 0.6415, 0.5668], ["Al", 0.1842, 0.8255, 0.8447], ["Al", 0.5336, 0.8944, 0.7603], ["O", 0.5396, 0.0792, 0.8472], ["O", 0.4842, 0.2436, 0.5592], ["O", 0.5546, 0.5932, 0.4589]]}, "definitions": "The barrier for holes is the channel's valence edge less the insulator's, and that for electrons is the insulator's conduction edge less the channel's. By our own rule, the glass's valence edge passes over one filled level for every 20 anions, which in oxides usually puts it 0.2 to 0.7 eV under the highest, and with nitrogen can put it further. Its conduction edge passes over up to as many empty levels that are spread over fewer than ten atoms.", "run_times": ["r²SCAN and HSE06 on the channel's crystal in our DFT code (8 atoms): 52 s on 16 vCPUs (AMD EPYC).", "melt, quench and vibrations of the glass with PET-MAD, 6 runs (115 atoms): 1,566 to 2,793 s each on 4 vCPUs (AMD EPYC).", "r²SCAN relaxation of the glass in our DFT code, 6 runs (115 atoms): 110 to 306 s each on 16 vCPUs (AMD EPYC, Intel Xeon).", "levels of the glass in our DFT code, once with HSE06 and twice with dielectric-dependent PBE0, 6 runs (115 atoms): 234 to 694 s each on 16 vCPUs (AMD EPYC, Intel Xeon).", "melt and quench of the insulator on the channel with PET-MAD, 10 runs (268 atoms): 600 to 1,744 s each on 16 vCPUs (AMD EPYC, Intel Xeon).", "r²SCAN relaxation of the stack in our DFT code, 10 runs (268 atoms): 335 to 1,149 s each on 16 vCPUs (AMD EPYC, Intel Xeon)."]}